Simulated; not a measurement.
{"case": "H as an interstitial at the interface of Pt(311) on GaN(10-10)", "method": "The results below are calculated by density functional theory, and not measured. Each follows the name of its functional. The learned potential PET-MAD relaxed 293 starting structures. From its lowest, the roomiest holes, forms found in other regions and displacements of the best, r²SCAN in our DFT code (PAW, 500 eV, Gaussian smearing of 0.1 eV) relaxed 36 to 0.02 eV/Å on a shifted 4×3 k-mesh, and gave the listed sites' values on 7×5. The slab has a dipole correction. Its two ends are held, at the distance that PET-MAD's relaxation or else the clean cell gave, unless r²SCAN's stress across it was over 0.3 GPa and so reset that. HSE06, also in our DFT code, ran on the whole cell at r²SCAN's structures. Its value is its difference from r²SCAN on 4×3, added to r²SCAN's. Taking that on 2×2 instead moves the energies and shifts that are given by up to 0.03 eV. For 3 of HSE06's sites our DFT code warned that a state with a gap or unpaired electrons might lie lower, which wasn't pursued. Band edges are the bulk crystal's in the same functional, placed in the cell by the potential at its atoms. For the lower density, only each region's lowest site, and any undistorted rival of a distorted one, were relaxed again by r²SCAN in a wider cell, with spin where they had it and values on 3×3. The meshes leave a change of under about 0.03 eV between the densities unresolved. A site has spin only where a moment is given. Nothing has spin–orbit coupling.", "check_against_measurements": "Too few measurements were found to check this method on compounds: r²SCAN missed 5 measured shifts of the barrier, all but one by hydrogen at an unknown density, by 0.06 eV (root mean square), against 0.14 eV for guessing no change. At contacts on Si and Ge the same method failed its checks of both segregation energies and shifts. No measurement tested a segregation or partition energy at a contact on a compound, which site is lowest, the barriers themselves, or any value in HSE06 or at the lower density.", "numerical_checks": "In 24 cases at contacts, r²SCAN single points in VASP came within 0.08 eV of our DFT code's for one segregation energy each and any shift, and a finer k-mesh moved those by up to 0.04 eV. A longer search found no lower site for that energy but for a form of Se in Si that only a dense sheet can take. A slab thinner by a fifth moved four dopants' energies at one contact by up to 0.07 eV from the semiconductor's interior and 0.13 eV from the metal's.", "limits": "This is one ordered interface at 0 K, with one dopant atom in each cell. It has no steps, dislocations, vacancies, clusters or second phases, which can dominate a real sample, and nothing tests whether so much of the dopant would dissolve.", "interface": "Calculated figures here are r²SCAN's, unless another method is named. Pt (fcc, space group Fm-3m, with a = 3.94 Å before straining) is laid with its (311) face on GaN(10-10), and its [1 −2 −1] direction along the semiconductor's [1 −2 1 0]. The semiconductor has r²SCAN's own lattice, and the contact is strained to fit it, by −1.1% along that direction and −2.8% across it. That leaves it under a mean compression of 3.6 GPa, which a relaxed film lacks. That stress raises a dopant's energy inside the contact by about 0.11 eV for each 5 Å³ that it adds, and does the opposite for one that shrinks the crystal. This orientation was picked because it fits a small cell, and needn't be the one in which a real film grows. The GaN ends in a plane of 3 Ga and 3 N. The next plane has 1 Pt, and the one over it 4 Pt. At the interface, 1 Pt lies off the contact's own sites, and is counted with it. The bonds from the semiconductor to the contact, up to 1.2 times the sum of the covalent radii, are 4 Ga–Pt of 2.41 to 2.87 Å and 3 N–Pt of 2.08 to 2.10 Å. The contact lacks 1 Pt, whose site 2.3 Å over the boundary is empty. The slab has 23 Å of the semiconductor under 15 Å of the contact. The contact's far face is held on the strained crystal's sites, and is bare. Hydrogen closes every bond of the semiconductor's far face. The learned potential PET-MAD searched over where the contact begins and how the two lie, with single atoms of Pt added or removed, and r²SCAN relaxed 10 of its lowest structures. The lowest of those was taken. Short anneals with that potential then found no lower arrangement of the same atoms. The search may have missed a lower structure, and kept only abrupt ones, so any mixing or further reaction of the two crystals is left out. The structure wasn't compared with a measured one.", "definitions": "The segregation energy is that of the cell with H on the lowest site found at the interface, less that with it on the lowest found in one side's interior, both as an interstitial. It is negative where the dopant prefers the interface, which reaches from about 2.8 Å under the boundary to 4.1 Å over it. The boundary is the height at which GaN, below, meets Pt. The energies in sites count from that lowest site at the interface. Every cell is neutral and has one dopant, so in an interior too the dopants form a sheet. Its carriers can pass to the other side, 1 to 2 nm away, so that reference isn't a bulk crystal's at a set Fermi level. The shift is the doped cell's barrier for electrons less the clean cell's, from the electrostatic potential at the deep atoms of each side, so that it includes any band bending in the first 1 to 2 nm. The barrier for holes changes by as much the other way. A barrier lies between the Fermi level and a band edge of bulk GaN, and is negative where the Fermi level is in that band. H was also tried in place of Pt, with DFT only where the potential put that near the lowest. Sites that replace different atoms are compared at the chemical potentials that the crystals GaN and Pt set. It wasn't tried in place of Ga or N, where it may lie lower.", "warnings": ["Inside GaN the dopant trades some charge with Pt, which lowers that reference by an amount that depends on its depth and density.", "Some of these results are doubtful; see the notes after them."], "dopant_density_in_1e14_per_cm2": 2.02, "segregation_energy_eV": {"from the interior of GaN": {"r2SCAN": -3.39, "HSE06": -3.44}, "from the interior of Pt": {"r2SCAN": -1.7, "HSE06": -1.65}}, "electron_barrier_shift_eV": {"r2SCAN": -0.12, "HSE06": -0.13}, "lowest_site_at_the_interface": {"relaxed_in": "r2SCAN", "place": "the interface", "sort": "as an interstitial", "height_over_the_boundary_A": -0.2, "neighbours": "1 N at 1.03 Å", "largest_move_of_another_atom_A": 1.4}, "partition_energy_eV": {"inside Pt less inside GaN": {"r2SCAN": -1.69, "HSE06": -1.79}}, "barriers_eV": {"r2SCAN": {"clean": {"for electrons": 1.44, "for holes": 0.92}, "doped": {"for electrons": 1.32, "for holes": 1.04}}, "HSE06": {"clean": {"for electrons": 1.94, "for holes": 1.25}, "doped": {"for electrons": 1.81, "for holes": 1.38}}}, "at_a_lower_density_in_r2SCAN": {"dopant_density_in_1e14_per_cm2": 0.67, "segregation_energy_eV": {"from the interior of GaN": -2.6, "from the interior of Pt": -1.69}, "electron_barrier_shift_eV": -0.05, "neighbours_at_the_interface": "1 N at 1.03 Å"}, "sites": [{"relaxed_in": "r2SCAN", "place": "the interior of GaN", "sort": "as an interstitial", "height_over_the_boundary_A": -10.7, "neighbours": "1 N at 1.03 Å", "counts_as_the_interface": false, "energy_eV": {"r2SCAN": 3.4}, "raises_the_upper_ends_levels_against_the_lowers_by_eV": {"r2SCAN": 2.21}}, {"relaxed_in": "r2SCAN", "place": "the interior of GaN", "sort": "as an interstitial", "height_over_the_boundary_A": -10.7, "neighbours": "1 N at 1.03 Å", "counts_as_the_interface": false, "energy_eV": {"r2SCAN": 3.39, "HSE06": 3.44}, "raises_the_upper_ends_levels_against_the_lowers_by_eV": {"r2SCAN": 2.2}}, {"relaxed_in": "r2SCAN", "place": "the interface", "sort": "as an interstitial", "height_over_the_boundary_A": -2.9, "neighbours": "1 N at 1.02 Å", "largest_move_of_another_atom_A": 1.2, "counts_as_the_interface": true, "energy_eV": {"r2SCAN": 0.87}, "electron_barrier_shift_eV": {"r2SCAN": -0.47}}, {"relaxed_in": "r2SCAN", "place": "the interface", "sort": "as an interstitial", "height_over_the_boundary_A": -1.7, "neighbours": "1 N at 1.01 Å", "largest_move_of_another_atom_A": 0.9, "counts_as_the_interface": true, "energy_eV": {"r2SCAN": 0.89}, "electron_barrier_shift_eV": {"r2SCAN": -0.24}}, {"relaxed_in": "r2SCAN", "place": "the interface", "sort": "as an interstitial", "height_over_the_boundary_A": -0.2, "neighbours": "1 N at 1.03 Å", "largest_move_of_another_atom_A": 0.6, "counts_as_the_interface": true, "energy_eV": {"r2SCAN": 0.67}, "electron_barrier_shift_eV": {"r2SCAN": -0.03}}, {"relaxed_in": "r2SCAN", "place": "the interface", "sort": "as an interstitial", "height_over_the_boundary_A": -0.2, "neighbours": "1 N at 1.03 Å", "largest_move_of_another_atom_A": 1.4, "counts_as_the_interface": true, "energy_eV": {"r2SCAN": 0.0, "HSE06": 0.0}, "electron_barrier_shift_eV": {"r2SCAN": -0.12, "HSE06": -0.13}}, {"relaxed_in": "r2SCAN", "place": "the interior of Pt", "sort": "as an interstitial", "height_over_the_boundary_A": 5.7, "neighbours": "4 Pt at 1.79 to 1.83 Å", "counts_as_the_interface": false, "energy_eV": {"r2SCAN": 1.71}}, {"relaxed_in": "r2SCAN", "place": "the interior of Pt", "sort": "as an interstitial", "height_over_the_boundary_A": 6.0, "neighbours": "4 Pt at 1.77 to 1.86 Å", "counts_as_the_interface": false, "energy_eV": {"r2SCAN": 1.7, "HSE06": 1.65}}, {"relaxed_in": "r2SCAN", "place": "the interior of Pt", "sort": "in place of Pt", "height_over_the_boundary_A": 10.9, "neighbours": "3 Pt at 1.79 to 1.81 Å", "replaces_atom": 153, "moved_off_that_site_A": 1.4, "counts_as_the_interface": false, "energy_eV": {"r2SCAN": 1.65}}], "change_in_an_electrons_potential_energy": {"about": "In r²SCAN, with the dopant on that lowest site: the median over the other atoms in slices of 4 Å, against the deep atoms of GaN.", "height_over_the_boundary_A": [-24, -22, -18, -14, -10, -6, -2, 2, 6, 10, 14], "eV": [0.0, 0.0, 0.0, 0.0, 0.01, 0.01, 0.04, 0.1, 0.13, 0.12, 0.12]}, "structures": {"about": "Cartesian positions in Å, both relaxed in r²SCAN. The doped one has the lowest site at the interface, and began from PET-MAD's relaxed structure. Atoms count from 1.", "cell": [[3.1829, 5.1839, 0.0], [-6.3657, 5.1839, 0.0], [0.0, 0.0, 54.2164]], "boundary_z": 32.01, "held_atoms": [1, 2, 3, 4, 17, 18, 19, 20, 33, 34, 35, 36, 49, 50, 51, 52, 53, 54, 141, 142, 149, 150, 157, 158, 165, 166], "clean": ["Ga 0.003 0.055 7.989", "N -3.180 8.450 8.123", "Ga -4.771 7.757 9.000", "N -4.771 5.823 8.976", "Ga -4.773 5.187 10.806", "N -1.590 8.416 10.818", "Ga -3.182 7.775 11.741", "N -3.182 5.823 11.734", "Ga -3.183 5.186 13.571", "N -3.183 3.232 13.575", "Ga -1.592 7.777 14.494", "N -1.592 5.824 14.492", "Ga -1.594 5.186 16.330", "N -1.594 3.233 16.331", "Ga -3.186 2.594 17.249", "N -0.002 5.825 17.249", "Ga 0.003 5.239 7.989", "N 0.003 3.266 8.123", "Ga -1.588 2.573 9.001", "N 1.595 5.823 8.976", "Ga 1.593 5.187 10.806", "N 1.593 3.232 10.818", "Ga 0.001 2.591 11.741", "N 0.001 0.639 11.734", "Ga -6.366 5.186 13.571", "N -3.183 8.416 13.575", "Ga -4.775 7.777 14.494", "N -4.775 5.824 14.492", "Ga -4.776 5.186 16.330", "N -1.594 8.417 16.331", "Ga -3.185 7.778 17.250", "N -3.185 5.825 17.249", "Ga -3.180 5.239 7.989", "N -3.180 3.266 8.123", "Ga -1.588 7.757 9.000", "N -1.588 5.823 8.976", "Ga -1.590 5.187 10.806", "N -1.590 3.232 10.818", "Ga -3.182 2.591 11.741", "N 0.001 5.823 11.734", "Ga 0.000 5.186 13.571", "N -0.001 3.233 13.575", "Ga -1.592 2.593 14.494", "N 1.591 5.824 14.492", "Ga 1.589 5.186 16.330", "N 1.589 3.233 16.331", "Ga -0.002 2.594 17.249", "N -0.002 0.641 17.249", "H 0.003 0.512 6.500", "H -3.180 8.093 7.168", "H 0.004 5.696 6.500", "H 0.003 2.909 7.168", "H -3.180 5.697 6.500", "H -3.180 2.909 7.168", "Ga -0.004 5.186 19.086", "N -0.004 3.233 19.086", "Ga -1.596 2.594 20.004", "N 1.587 5.825 20.005", "Ga 1.585 5.186 21.843", "N 1.585 3.233 21.843", "Ga -0.008 2.594 22.761", "N -0.009 0.641 22.765", "Ga 3.170 5.188 24.605", "N -3.191 8.418 24.598", "Ga -3.187 5.186 19.088", "N -3.187 3.233 19.087", "Ga -1.595 7.779 20.006", "N -1.595 5.826 20.006", "Ga -1.596 5.187 21.843", "N -1.597 3.234 21.841", "Ga -3.186 2.595 22.762", "N -0.005 5.826 22.762", "Ga -0.007 5.187 24.600", "N -0.011 3.234 24.596", "Ga -6.369 5.186 19.087", "N -3.187 8.417 19.087", "Ga -4.779 7.778 20.006", "N -4.778 5.825 20.008", "Ga -4.780 5.187 21.847", "N -1.596 8.418 21.845", "Ga -3.189 7.779 22.761", "N -3.186 5.826 22.764", "Ga -3.186 5.187 24.603", "N -3.184 3.234 24.599", "Ga 1.579 2.598 25.512", "N -4.782 5.829 25.510", "Ga -4.785 5.186 27.345", "N -1.593 8.418 27.337", "Ga -3.191 7.770 28.231", "N -3.190 5.826 28.246", "Ga -3.184 5.212 30.094", "N -3.186 3.259 30.089", "Ga -1.627 7.899 31.062", "N -1.657 5.940 31.061", "Ga -1.595 2.595 25.527", "N 1.576 5.827 25.530", "Ga 1.567 5.197 27.377", "N 1.577 3.245 27.344", "Ga 0.008 2.612 28.294", "N -0.010 0.662 28.254", "Ga -3.205 10.353 30.075", "N -3.207 8.422 30.034", "Ga -4.743 7.758 31.079", "N -4.803 5.825 30.945", "Ga -1.595 7.776 25.508", "N -1.592 5.822 25.527", "Ga -1.588 5.181 27.370", "N -1.593 3.229 27.372", "Ga -0.017 7.768 28.272", "N -0.019 5.814 28.350", "Ga -0.033 5.197 30.253", "N 0.025 3.252 30.167", "Ga -1.600 2.587 30.979", "N 1.622 5.834 31.016", "Pt 2.011 5.573 33.048", "Pt 0.577 2.207 34.222", "Pt 2.153 4.237 35.492", "Pt -5.792 6.114 36.656", "Pt -4.216 8.026 37.919", "Pt -1.785 3.054 33.333", "Pt -0.183 4.943 34.361", "Pt -1.847 1.635 35.580", "Pt -0.261 3.526 36.775", "Pt 1.338 5.441 37.948", "Pt -2.341 5.676 33.024", "Pt -1.047 7.704 34.253", "Pt -2.661 4.301 35.515", "Pt -1.091 6.170 36.737", "Pt -2.664 2.859 37.962", "Pt -4.751 4.704 32.700", "Pt -3.456 6.788 35.441", "Pt -1.843 8.773 36.655", "Pt -3.439 5.450 37.940", "Pt -3.514 8.194 33.199", "Pt -5.812 4.751 39.122", "Pt -4.232 6.637 40.386", "Pt -2.640 8.533 41.590", "Pt -4.232 5.237 42.849", "Pt -2.639 7.140 44.046", "Pt -4.255 3.844 45.312", "Pt -2.698 5.725 46.494", "Pt -1.103 7.622 47.716", "Pt -0.257 2.157 39.173", "Pt 1.342 4.051 40.374", "Pt -0.246 0.752 41.588", "Pt 1.346 2.649 42.826", "Pt -3.428 9.728 44.034", "Pt -5.047 6.437 45.300", "Pt -3.494 8.317 46.494", "Pt -5.081 5.030 47.716", "Pt -1.063 4.747 39.201", "Pt 0.533 6.641 40.410", "Pt -1.051 3.346 41.629", "Pt 0.549 5.241 42.846", "Pt -1.037 1.950 44.044", "Pt 0.526 3.844 45.300", "Pt 2.076 5.725 46.494", "Pt 0.489 2.438 47.716", "Pt -1.850 7.338 39.165", "Pt -3.448 4.044 40.408", "Pt -1.849 5.941 41.624", "Pt -0.257 7.830 42.865", "Pt -1.843 4.544 44.053", "Pt -0.274 6.433 45.310", "Pt -1.902 3.133 46.494", "Pt -0.307 5.030 47.716"], "doped": ["Ga 0.003 0.055 7.974", "N -3.180 8.450 8.108", "Ga -4.771 7.757 8.986", "N -4.771 5.823 8.961", "Ga -4.787 5.184 10.791", "N -1.606 8.412 10.804", "Ga -3.199 7.769 11.727", "N -3.197 5.817 11.720", "Ga -3.212 5.176 13.557", "N -3.214 3.222 13.562", "Ga -1.624 7.765 14.481", "N -1.622 5.812 14.480", "Ga -1.637 5.169 16.317", "N -1.639 3.216 16.319", "Ga -3.232 2.575 17.237", "N -0.046 5.806 17.237", "Ga 0.003 5.239 7.974", "N 0.003 3.266 8.108", "Ga -1.588 2.573 8.986", "N 1.595 5.823 8.961", "Ga 1.579 5.184 10.791", "N 1.577 3.229 10.804", "Ga -0.016 2.585 11.727", "N -0.014 0.633 11.720", "Ga -6.395 5.176 13.557", "N -3.214 8.406 13.562", "Ga -4.806 7.765 14.481", "N -4.804 5.812 14.480", "Ga -4.819 5.169 16.317", "N -1.639 8.400 16.319", "Ga -3.231 7.759 17.238", "N -3.229 5.806 17.238", "Ga -3.180 5.239 7.974", "N -3.180 3.266 8.108", "Ga -1.588 7.757 8.986", "N -1.588 5.823 8.961", "Ga -1.604 5.184 10.791", "N -1.606 3.228 10.805", "Ga -3.199 2.585 11.727", "N -0.014 5.817 11.720", "Ga -0.029 5.176 13.557", "N -0.031 3.222 13.562", "Ga -1.624 2.581 14.481", "N 1.561 5.812 14.480", "Ga 1.547 5.169 16.317", "N 1.544 3.216 16.319", "Ga -0.048 2.575 17.237", "N -0.046 0.621 17.238", "H 0.003 0.512 6.485", "H -3.180 8.093 7.153", "H 0.004 5.696 6.485", "H 0.003 2.909 7.153", "H -3.180 5.697 6.485", "H -3.180 2.909 7.153", "Ga -0.061 5.163 19.074", "N -0.063 3.209 19.076", "Ga -1.657 2.568 19.993", "N 1.529 5.799 19.994", "Ga 1.513 5.156 21.831", "N 1.510 3.202 21.834", "Ga -0.085 2.561 22.751", "N -0.081 0.608 22.753", "Ga 3.084 5.151 24.592", "N -3.279 8.381 24.589", "Ga -3.244 5.163 19.075", "N -3.247 3.210 19.075", "Ga -1.656 7.753 19.995", "N -1.654 5.800 19.994", "Ga -1.668 5.157 21.831", "N -1.672 3.204 21.831", "Ga -3.261 2.563 22.753", "N -0.079 5.793 22.751", "Ga -0.093 5.150 24.588", "N -0.103 3.197 24.589", "Ga -6.427 5.162 19.075", "N -3.246 8.393 19.077", "Ga -4.840 7.752 19.995", "N -4.837 5.799 19.997", "Ga -4.852 5.157 21.835", "N -1.670 8.387 21.835", "Ga -3.264 7.746 22.750", "N -3.259 5.793 22.754", "Ga -3.271 5.150 24.591", "N -3.274 3.197 24.593", "Ga 1.488 2.558 25.499", "N -4.868 5.789 25.498", "Ga -4.885 5.140 27.329", "N -1.702 8.371 27.337", "Ga -3.308 7.721 28.224", "N -3.290 5.774 28.237", "Ga -3.286 5.139 30.073", "N -3.350 3.196 30.127", "Ga -1.791 7.757 31.032", "N -1.761 5.820 31.038", "Ga -1.688 2.558 25.525", "N 1.488 5.789 25.515", "Ga 1.468 5.156 27.359", "N 1.471 3.202 27.328", "Ga -0.091 2.567 28.288", "N -0.108 0.617 28.230", "Ga -3.320 10.309 30.042", "N -3.347 8.383 30.027", "Ga -4.873 7.754 31.148", "N -4.901 5.816 30.861", "Ga -1.686 7.736 25.502", "N -1.679 5.782 25.518", "Ga -1.685 5.139 27.361", "N -1.704 3.185 27.378", "Ga -0.131 7.721 28.279", "N -0.115 5.771 28.336", "Ga -0.127 5.138 30.236", "N -0.086 3.204 30.149", "Ga -1.719 2.551 30.966", "N 1.521 5.805 30.987", "Pt 2.050 5.597 32.996", "Pt 0.747 2.354 33.827", "Pt 2.261 4.273 35.422", "Pt -5.703 6.177 36.644", "Pt -4.152 8.048 37.901", "Pt -1.726 3.068 33.306", "Pt -0.105 4.938 34.320", "Pt -1.724 1.647 35.556", "Pt -0.153 3.554 36.699", "Pt 1.410 5.450 37.935", "Pt -2.398 5.619 33.042", "Pt -0.892 7.576 34.246", "Pt -2.571 4.297 35.543", "Pt -0.991 6.162 36.756", "Pt -2.590 2.871 37.959", "Pt -4.868 5.013 34.166", "Pt -3.337 6.871 35.427", "Pt -1.787 8.761 36.710", "Pt -3.388 5.466 37.958", "Pt -3.177 8.284 33.072", "Pt -5.774 4.756 39.151", "Pt -4.197 6.647 40.396", "Pt -2.608 8.540 41.614", "Pt -4.209 5.244 42.856", "Pt -2.618 7.140 44.050", "Pt -4.244 3.843 45.305", "Pt -2.698 5.725 46.494", "Pt -1.103 7.622 47.716", "Pt -0.186 2.168 39.116", "Pt 1.384 4.053 40.367", "Pt -0.213 0.764 41.584", "Pt 1.372 2.654 42.836", "Pt -3.413 9.735 44.044", "Pt -5.041 6.436 45.308", "Pt -3.494 8.317 46.494", "Pt -5.081 5.030 47.716", "Pt -1.006 4.758 39.183", "Pt 0.588 6.647 40.395", "Pt -1.004 3.355 41.592", "Pt 0.579 5.243 42.834", "Pt -1.018 1.957 44.031", "Pt 0.535 3.846 45.297", "Pt 2.076 5.725 46.494", "Pt 0.489 2.438 47.716", "Pt -1.803 7.348 39.185", "Pt -3.407 4.055 40.407", "Pt -1.814 5.945 41.626", "Pt -0.219 7.836 42.847", "Pt -1.817 4.545 44.047", "Pt -0.261 6.437 45.303", "Pt -1.902 3.133 46.494", "Pt -0.307 5.030 47.716", "H -4.904 5.445 31.817"]}, "notes_on_the_results": {"warnings": ["In r²SCAN the fit leaves Pt under a mean pressure of 3.6 GPa, which can move a misfitting dopant's energy there by tenths of an eV from a relaxed film's.", "In r²SCAN the segregation energy from GaN changes by +0.79 eV at the lower density, so the main value isn't a lone dopant's."]}, "run_times": ["r²SCAN relaxation in our DFT code, 53 runs (166 to 167 atoms): 294 to 1,190 s each on 16 vCPUs (AMD EPYC, Intel Xeon).", "search of the dopant's sites with the learned potential PET-MAD (166 atoms): 635 s on 16 vCPUs (Intel Xeon).", "r²SCAN single point in our DFT code, 22 runs (1 to 167 atoms): 18 to 948 s each on 16 vCPUs (AMD EPYC).", "r²SCAN relaxation in our DFT code, 2 runs (167 atoms): 756 to 1,400 s each on 32 vCPUs (AMD EPYC).", "HSE06 single point in our DFT code, 4 runs (166 to 167 atoms): 409 to 1,030 s each on 60 vCPUs (Intel Xeon).", "HSE06 single point in our DFT code, 4 runs (166 to 167 atoms): 189 to 217 s each on 32 vCPUs (AMD EPYC).", "r²SCAN relaxation in our DFT code, 8 runs (498 to 499 atoms): 659 to 1,941 s each on 60 vCPUs (AMD EPYC, Intel Xeon).", "r²SCAN single point in our DFT code, 4 runs (498 to 499 atoms): 662 to 1,370 s each on 60 vCPUs (Intel Xeon).", "r²SCAN band edges of a bulk crystal in our DFT code, 2 runs (4 atoms): 7 to 9 s each on 16 vCPUs (AMD EPYC).", "HSE06 band edges of a bulk crystal in our DFT code (4 atoms): 11 s on 16 vCPUs (AMD EPYC)."]}